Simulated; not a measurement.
{"formula": "AgCdBr3", "space_group": "P2_1/m", "property": "spin–orbit splittings at the band edges", "method": {"name": "r²SCAN with spin–orbit coupling", "program": "dft", "known_error": "In our tests on 11 semiconductors with no atom heavier than tellurium, r²SCAN's split-off energies were typically 5% under the measured ones (in Carrier and Wei, arXiv:cond-mat/0403409), while its gaps are usually too narrow, and its spin splittings have had only one test against measurement (Sakano et al., arXiv:1205.3005)."}, "notes": ["The bands, and so the gap, were made self-consistent with spin–orbit coupling, with no atom moved.", "The crystal has an inversion, which with time reversal keeps every level twofold, so no band's spins are split.", "Coordinates of k are in the reciprocal axes of the conventional cell.", "The remaining notes are on the crystal's structure and ground state.", "r²SCAN+rVV10 puts Cu's and Ag's filled d levels too high, so such a compound's gap is typically 1 to 2 eV too narrow, and can close."], "caution": "The crystal's structure or ground state is in some doubt; see the notes after the results.", "values": {"r²SCAN_gap_without_the_coupling_eV": 1.97, "r²SCAN_gap_with_the_coupling_eV": 1.93, "valence_top_at": "zone-boundary point k = (0.5, 0, 0)", "conduction_bottom_at": "Γ", "valence_spin_splitting_meV": 0, "valence_spin_splitting_coefficient_α_eV_Å": 0, "conduction_spin_splitting_meV": 0, "conduction_spin_splitting_coefficient_α_eV_Å": 0}, "structure": {"cell": {"a": 6.867, "b": 4.06, "c": 9.881, "beta": 100.33}, "sites": [["Ag", "2e", 0.2118, 0.25, 0.4717], ["Cd", "2e", 0.3626, 0.25, 0.8376], ["Br", "2e", -0.0095, 0.25, 0.6858], ["Br", "2e", 0.5366, 0.25, 0.3382], ["Br", "2e", 0.7374, 0.25, -0.0067]], "relaxed_in": "r²SCAN+rVV10", "starting_structure": "a calculated one from the Alexandria database"}, "ground_state": {"method": "r²SCAN+rVV10", "program": "dft", "energy_above_hull_meV_per_atom": 30, "magnetic_order": "none"}, "notes_on_the_results": {"notes": ["Without the coupling, neither edge is a threefold level that lies clear of the other bands, so no split-off energy is given.", "The remaining notes are on the crystal's structure and ground state.", "The crystal's relaxation moved far from the starting structure."]}, "run_times": {"this_property": ["r²SCAN single point, 2 runs (10 atoms): 12 s (36 k-points) and 26 s (144 k-points) on 4 vCPUs (Intel Xeon).", "r²SCAN single point with band energies (10 atoms, 36 k-points, bands at 99 k-points): 11 s on 16 vCPUs (Intel Xeon).", "r²SCAN single point with band energies (10 atoms, 36 k-points, bands at 22 k-points): 17 s on 4 vCPUs (Intel Xeon).", "r²SCAN+SOC single point with band energies (10 atoms, 36 k-points, with a search for the band edges over many further k-points): 23 s on 16 vCPUs (Intel Xeon).", "Together these used 13 vCPU-minutes."]}}